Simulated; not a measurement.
{"title": "BH₃(g) + H* → BH₂* + H₂(g), at a surface Si atom on H-covered Si(001)-2×1, with one Ge atom just under the site", "sort": "exchange with a surface group", "process": "epitaxy on Si from the vapour, or its doping, pretreatment or contamination", "equation": "BH₃(g) + H* → BH₂* + H₂(g)", "surface": "H-covered Si(001)-2×1, with one Ge atom just under the site: rows of dimers, eight to a cell. Each dangling bond bears H. The site is a surface Si atom. In the equation, * marks a group on the surface.", "molecules": ["borane"], "series": [{"series": "exchange with a surface group, as a guest atom changes (reaction: BH₃(g) + H* → BH₂* + H₂(g); crystal: Si; face: (001)-2×1; cover of the other sites: H; at a surface Si atom)", "what_changes": "a guest atom", "here": "with one Ge atom just under the site"}, {"series": "exchange with a surface group, as the reaction changes (crystal: Si; face: (001)-2×1; cover of the other sites: H; a guest atom: with one Ge atom just under the site; at a surface Si atom)", "what_changes": "the reaction", "here": "BH₃(g) + H* → BH₂* + H₂(g)"}], "method": {"slab": "The slab has 7 atomic layers, and was built at the bulk's r²SCAN+rVV10 lattice constants. Its lowest two layers are held, as is the underside's ending of H. The top's reconstruction and cover were chosen, and weren't tested against others. For this record DFT relaxed all but the 64 held atoms of the slab's 160 (GeSi₁₁₁H₄₈), in a periodic cell of 15.37 by 15.37 Å at 90° (2.36 nm²) that is 25 Å high.", "dft": "Plane-wave PAW DFT in our DFT code, with a cutoff of 510 eV (around which the plane waves fade out), the single k-point (0.25, 0.25), Gaussian smearing of 0.02 eV and a dipole correction. Each gas is one molecule in a box, at the same cutoff. Structures were converged on r²SCAN+rVV10's own forces, to 0.03 eV/Å unless a doubt says otherwise, by our optimiser, in which a learned potential only chooses the next point. Each energy is then a single point with a search for lower electronic states, magnetic ones included. The values in HSE06-D3(BJ), rev-vdW-DF2, RPBE and ωB97M-V are such single points on r²SCAN+rVV10's structures, and not those methods' own minima or saddles. RPBE has no dispersion term, so can put a state that dispersion binds, as it does a large adsorbed molecule, far too high.", "search": "Paths were searched with the potential PET-MAD (PET-MAD-S 1.6, learned from r²SCAN without spin), with D3(BJ) added. From 1 choice of reacting atoms it relaxed 240 poses with the bonds half made, tried to climb from 21 of them to saddles, and drove the bonds from 78 other starts, and found 0 paths. A path, or another reaction altogether, may exist.", "zero_point_terms": "They are harmonic, from the vibrations of 10 atoms at and around the reacting bonds, with all the others held. Each is for r²SCAN+rVV10's own states, and needn't suit a method whose value is between others."}, "known_errors": ["This sort of step hasn't been checked against measurements. Where 17 of our saddles' energies from the gas were set against experiments, mostly for small molecules on silicon and metals, r²SCAN+rVV10 was off by 0.38 eV on average (70% of their mean size), and too low in 16. On the same structures the error was 0.30 eV (55%) in rev-vdW-DF2, 0.28 eV (51%) in RPBE.", "In 94 random steps of this kind, a second search with two to four times the tries found a path more than 0.1 eV lower, or one with no barrier, in 6, where barriers averaged 1.0 eV. Six slower ones hadn't ended, and neither search can find a mechanism that wasn't among its routes.", "On our structures, mostly of non-metals, VASP's single points repeated 133 of r²SCAN+rVV10's barriers to 0.008 eV on average (1% of their mean size), and 159 reaction energies to 0.012 eV (1%). A finer k-mesh moved such values by under 0.01 eV on average (under 1%), and by 0.17 eV at most.", "Energies are electronic ones, extrapolated to no smearing, with no zero-point, thermal or entropy terms and no spin–orbit coupling. They hold for this slab and coverage, and the slab's size wasn't varied for this case."], "doubts": ["Some of these results are doubtful; see the notes after them."], "reacting_bonds": {"where_the_product's_search_began": "the two bonds swap partners", "bonds_to_form": ["B161–Si11", "H162–H159"], "bonds_to_break": ["B161–H162", "Si11–H159"]}, "outcome": "No path for this step was found, so the barrier is unknown. One search ended thus: “The search with the potential found no path.” The product is the lowest that a separate search with the potential found, relaxed by DFT.", "values": [{"quantity": "barrier", "definition": "No path was found.", "eV": null}, {"quantity": "reaction energy", "definition": "The energy of the products apart less that of the reactants apart. It's negative where the step releases energy.", "eV": {"r²SCAN+rVV10": -0.16, "HSE06-D3(BJ)": -0.17, "rev-vdW-DF2": -0.25, "RPBE": 0.02, "ωB97M-V": 0.08}, "agreement": "The slab's 4 methods with dispersion disagree on the sign, and span 0.33 eV, or 206% of r²SCAN+rVV10's value.", "zero_point_term_to_add_eV": {"r²SCAN+rVV10": -0.09}}], "states": {"about": "All of these are r²SCAN+rVV10's, unless a key names another method. An atom's number is its place in the cell, and a bonded neighbour is any atom within about 1.3 times the sum of the covalent radii, which at a saddle can be a mere contact. Stiff vibrations are the harmonic ones above 1300 cm⁻¹, of the atoms around the reacting bonds alone. Bader's charges are left out where their basins were doubtful, and on a slab with covalent bonds between like atoms, where their signs can mislead. Löwdin's are on another scale, and are too positive by the electrons that their orbitals miss, as their mean shows. A slab's gap and edges are those of the whole thin slab at its k-points, surface states and underside included, so they aren't the material's own. Those points omit Γ, so they can overstate even the slab's gap, and serve only to compare states. Where a molecule has no bound empty level, its LUMO is a state of its box. The dipole is the whole cell's, and is positive where its positive end is on top.", "in_order": [{"state": "the surface before the step", "is": "a minimum", "lengths_Å": {"Si11–H159": 1.49}, "stiff_vibrations_per_cm": [2155, 2162], "bonded_neighbours_Å": {"Si11": "H159 1.49, Si27 2.35, Si12 2.41, Ge23 2.39", "H159": "Si11 1.49"}, "loewdin_charges_e": {"Si11": 0.18, "H159": -0.04, "mean of all atoms": 0.04}, "gap_eV": {"r²SCAN+rVV10": 1.98, "HSE06-D3(BJ)": 2.44}, "band_edges_from_the_vacuum_eV": {"r²SCAN+rVV10": {"highest_filled": -5.37, "lowest_empty": -3.39}, "HSE06-D3(BJ)": {"highest_filled": -5.62, "lowest_empty": -3.18}}, "dipole_e_Å": 0.21}, {"state": "the arriving gas", "is": "a molecule of BH₃", "lengths_Å": {"B161–H162": 1.19}, "stiff_vibrations_per_cm": [2560, 2691, 2692], "bonded_neighbours_Å": {"B161": "H163 1.19, H164 1.19, H162 1.19", "H162": "B161 1.19"}, "loewdin_charges_e": {"B161": 0.02, "H162": 0.06, "mean of all atoms": 0.05}, "homo_lumo_gap_eV": {"r²SCAN+rVV10": 6.27, "HSE06-D3(BJ)": 7.17}}, {"state": "the surface after the step", "is": "a minimum", "lengths_Å": {"B161–Si11": 1.92}, "stiff_vibrations_per_cm": [2114, 2472, 2552], "bonded_neighbours_Å": {"Si11": "B161 1.92, Si27 2.33, Ge23 2.36", "B161": "H163 1.21, H164 1.21, Si11 1.92, Si12 2.08"}, "loewdin_charges_e": {"Si11": 0.5, "B161": -0.71, "mean of all atoms": 0.04}, "gap_eV": {"r²SCAN+rVV10": 1.6, "HSE06-D3(BJ)": 2.07}, "band_edges_from_the_vacuum_eV": {"r²SCAN+rVV10": {"highest_filled": -5.53, "lowest_empty": -3.93}, "HSE06-D3(BJ)": {"highest_filled": -5.78, "lowest_empty": -3.71}}, "dipole_e_Å": 0.0, "other_bonds_since_the_reactants": "Si12–B161 formed, and Si11–Si12 parted"}, {"state": "the leaving gas", "is": "a molecule of H₂", "lengths_Å": {"H162–H159": 0.74}, "stiff_vibrations_per_cm": [4431], "bonded_neighbours_Å": {"H159": "H162 0.74", "H162": "H159 0.74"}, "loewdin_charges_e": {"H159": 0.04, "H162": 0.04, "mean of all atoms": 0.04}, "homo_lumo_gap_eV": {"r²SCAN+rVV10": 10.91, "HSE06-D3(BJ)": 11.48}}]}, "structures": {"about": "Positions in Å of the reacting groups and the atoms that hold them, with the vacuum along +z. The slab is periodic in its plane, so two bonded atoms may be printed a cell apart. The minima and saddles are r²SCAN+rVV10's.", "the surface before the step": "Si11 8.42 7.72 15.02; Si12 10.83 7.69 14.99; Ge23 7.78 5.77 13.80; Si27 7.80 9.62 13.77; H159 7.89 7.73 16.41", "the surface after the step": "Si11 8.25 7.72 14.99; Si12 11.26 7.69 15.15; Ge23 7.73 5.75 13.80; Si27 7.75 9.64 13.77; B161 9.57 7.70 16.38; H163 9.70 8.74 16.99; H164 9.67 6.66 16.97"}, "notes_on_the_results": {"doubts": ["By the surface after the step, Si11–Si12 parted too. The equation doesn't show that, and the energies include it."]}, "run_times": ["relaxations with the learned potential PET-MAD and D3(BJ) (160 atoms): 23 s on 8 vCPUs (AMD EPYC).", "search for the step's paths with the learned potential PET-MAD and D3(BJ), 2 runs (164 atoms): 7,570 to 15,807 s each on 16 vCPUs (AMD EPYC).", "search for the lowest product with the learned potential PET-MAD and D3(BJ) (164 atoms): 273 s on 16 vCPUs (Intel Xeon).", "r²SCAN+rVV10 relaxation in our DFT code, with the learned potential PET-MAD choosing the steps, 2 runs (160 to 162 atoms): 60 to 89 s each on 16 vCPUs (AMD EPYC).", "r²SCAN+rVV10 single point in our DFT code, with a search for lower electronic states, 2 runs (160 to 162 atoms): 121 to 135 s each on 16 vCPUs (AMD EPYC).", "r²SCAN+rVV10 relaxation of a molecule in our DFT code, with the learned potential PET-MAD choosing the steps, 2 runs (2 to 4 atoms): 18 s each on 8 vCPUs (AMD EPYC).", "r²SCAN+rVV10 single point of a molecule in our DFT code, with a search for lower electronic states, 2 runs (2 to 4 atoms): 20 to 26 s each on 8 vCPUs (AMD EPYC).", "rev-vdW-DF2 single point of a molecule in our DFT code, with a search for lower electronic states, 2 runs (2 to 4 atoms): 9 to 15 s each on 8 vCPUs (AMD EPYC).", "RPBE single point of a molecule in our DFT code, with a search for lower electronic states, 2 runs (2 to 4 atoms): 6 to 10 s each on 8 vCPUs (AMD EPYC).", "HSE06-D3(BJ) single point of a molecule in our DFT code, with a search for lower electronic states, 2 runs (2 to 4 atoms): 12 to 18 s each on 8 vCPUs (AMD EPYC).", "ωB97M-V single point of a molecule in our DFT code, with a search for lower electronic states, 2 runs (2 to 4 atoms): 25 to 48 s each on 8 vCPUs (AMD EPYC).", "rev-vdW-DF2 single point in our DFT code, with a search for lower electronic states, 2 runs (160 to 162 atoms): 80 to 96 s each on 16 vCPUs (AMD EPYC).", "RPBE single point in our DFT code, with a search for lower electronic states, 2 runs (160 to 162 atoms): 75 to 91 s each on 16 vCPUs (AMD EPYC, Intel Xeon).", "HSE06-D3(BJ) single point in our DFT code, with a search for lower electronic states, 2 runs (160 to 162 atoms): 20 to 26 s each on one H200.", "ωB97M-V single point in our DFT code, with a search for lower electronic states, 2 runs (160 to 162 atoms): 67 to 68 s each on one H200.", "r²SCAN+rVV10 force constants by finite differences in our DFT code, 2 runs (160 to 162 atoms): 458 to 776 s each on 16 vCPUs (AMD EPYC).", "r²SCAN+rVV10 force constants by finite differences in our DFT code, 2 runs (2 to 4 atoms): 33 to 39 s each on 8 vCPUs (AMD EPYC)."]}